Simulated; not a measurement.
{"formula": "SrMg6Ag2", "space_group": "P4/mmm", "property": "relaxed structure and formation energy", "method": {"name": "r²SCAN", "program": "dft", "known_error": "On alloys and other crystals with few anions or none in our tests, it missed measured formation enthalpies by 0.05 eV per atom and volumes by 1.5% on average. Its competing phases and elements may have used any of our builds. Put on one zero, their energies agreed within 0.13 meV per atom in nine of ten, but about one magnetic run in fifty ended in another state."}, "notes": ["A learned potential took the relaxation's first steps, and DFT finished it. No distortion of lower symmetry was looked for, except any that an order of spins or orbitals brings, so the crystal may be unstable against one.", "The hull is built from a list of measured and predicted phases of these elements, in the same method. Most of those were relaxed by a learned potential and then loosely by DFT, which in a few left the potential's cell as it was.", "In our tests the cohesive energies of 22 transition metals missed by 0.4 eV per atom on average, and a compound carries its elements' errors in proportion.", "The states at the Fermi level are averaged over about 0.1 eV.", "A label such as Mg1 counts that element's sites, in the structure's order.", "The formation energy is relative to fcc Sr (ferromagnetic in r²SCAN, unlike the real metal; the moments lower that metal by about 8 meV per Sr atom), hcp Mg and fcc Ag.", "Our list of phases has no other structure of this formula, so none was compared."], "values": {"formation_energy_eV_per_atom": -0.124, "energy_above_hull_meV_per_atom": 36, "cohesive_energy_eV_per_atom": 2.1, "band_gap_eV": 0.0, "states_at_fermi_level_per_eV_per_atom": 0.44, "unenhanced_sommerfeld_coefficient_mJ_per_K2_per_mol_of_atoms": 1.03, "density_g_per_cm3": 3.47, "volume_Å3_per_atom": 23.89, "magnetic_order": "none", "dimensions_of_bonding": 3, "is_polar": false, "nearest_neighbours_Å": {"Ag–Ag": 2.77, "Mg–Ag": 2.8, "Mg–Mg": 3.17, "Sr–Ag": 3.48}, "neighbours": {"Sr": "8 Ag at 3.48 Å and 8 Mg at 3.78 Å", "Mg1": "12 Mg (8 at 3.17 and 4 at 3.19 Å) [cuboctahedron]", "Mg2": "12 Mg (8 at 3.17 and 4 at 3.19 Å) [cuboctahedron]", "Mg3": "2 Ag at 2.80 Å (108° apart), 8 Mg (4 at 3.17 and 4 at 3.19 Å) and 2 Sr at 3.78 Å [cuboctahedron]", "Ag": "1 Ag at 2.77 Å, 4 Mg at 2.80 Å and 4 Sr at 3.48 Å"}, "lowest_mixture_of_other_formulas": [{"formula": "SrMg9Ag2", "space_group": "I4_1/amd", "share_of_atoms": 0.533, "formation_energy_eV_per_atom": -0.124, "structure_is_from": "Alexandria"}, {"formula": "SrMg4Ag2", "space_group": "P4_2/mnm", "share_of_atoms": 0.467, "formation_energy_eV_per_atom": -0.2, "structure_is_from": "Alexandria"}], "energy_above_that_mixture_meV_per_atom": 36}, "structure": {"cell": {"a": 4.517, "c": 10.534}, "sites": [["Sr", "1a", 0, 0, 0], ["Mg", "1b", 0, 0, 0.5], ["Mg", "1d", 0.5, 0.5, 0.5], ["Mg", "4i", 0, 0.5, 0.2883], ["Ag", "2h", 0.5, 0.5, 0.1316]], "relaxed_in": "r²SCAN", "before_relaxation": {"source": "a calculated one from the Alexandria database", "space_group": "P4/mmm", "cell": {"a": 4.484, "c": 10.886}, "sites": [["Sr", "1a", 0, 0, 0], ["Mg", "1b", 0, 0, 0.5], ["Mg", "1d", 0.5, 0.5, 0.5], ["Mg", "4i", 0, 0.5, 0.2865], ["Ag", "2h", 0.5, 0.5, 0.13]]}}, "notes_on_the_results": {"notes": ["No moments survive from a start with parallel spins."]}, "run_times": {"relaxation_and_ground_state": ["The learned potential PET-MAD, first guess at the structure, which DFT may not use (9 atoms): 16 s on 4 vCPUs (AMD EPYC).", "r²SCAN single point, 4 runs (9 atoms): from 6 s (144 k-points, light settings) to 14 s (75 k-points, spin-polarised) on 4 vCPUs (AMD EPYC), summing to 42 s.", "r²SCAN relaxation (9 atoms, 196 k-points, 8 steps): 27 s on 4 vCPUs (AMD EPYC).", "r²SCAN relaxation (9 atoms, 432 k-points, 5 steps): 12 s on 16 vCPUs (AMD EPYC).", "r²SCAN single point with band energies (9 atoms, 216 k-points, bands at 121 k-points): 9 s on 16 vCPUs (AMD EPYC).", "Together these used 11 vCPU-minutes."]}}